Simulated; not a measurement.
{"formula": "La3RhO6", "space_group": "R-3", "property": "electric field gradients and quadrupole couplings", "method": {"name": "r²SCAN", "program": "dft", "known_error": "In our tests on 74 crystals, 83 quadrupole couplings of various elements lay typically 10% from the measured ones, and within 25% four times in five, though small ones can be far off."}, "notes": ["The gradients are for atoms at rest. Vzz is the tensor's principal value of largest size. A coupling is the size of eQVzz/h, for the isotope's tabulated quadrupole moment Q (Stone, IAEA, INDC(NDS)-0833, 2021). A site's number counts its element's sites in the structure's order.", "The remaining notes are on the crystal's structure and ground state.", "In our tests on compounds of Rh, Ir, Pd, Pt or Au with oxygen or a halogen, the gap in r²SCAN was typically 30 to 50% narrower than HSE06's, which may itself be too wide."], "values": {"sites": {"La": {"Vzz_1e21_V_per_m2": -8.23, "asymmetry": 0.39, "Vzz_axis": "at 73° to its shortest bond (to O)", "isotope": "139La", "quadrupole_coupling_size_MHz": 41.0, "highest_NQR_line_MHz": 8.65}, "Rh1": {"Vzz_1e21_V_per_m2": -3.75, "asymmetry": 0.0}, "Rh2": {"Vzz_1e21_V_per_m2": -5.36, "asymmetry": 0.0}, "O1": {"Vzz_1e21_V_per_m2": 9.23, "asymmetry": 0.23, "isotope": "17O", "quadrupole_coupling_size_MHz": 5.71, "highest_NQR_line_MHz": 1.7}, "O2": {"Vzz_1e21_V_per_m2": 7.5, "asymmetry": 0.04, "isotope": "17O", "quadrupole_coupling_size_MHz": 4.64, "highest_NQR_line_MHz": 1.39}}}, "structure": {"cell": {"a": 10.173, "c": 10.376}, "sites": [["La", "18f", 0.0477, 0.2686, 0.1805], ["Rh", "3a", 0, 0, 0], ["Rh", "3b", 0, 0, 0.5], ["O", "18f", 0.0308, 0.194, 0.904], ["O", "18f", 0.0394, 0.1989, 0.3992]], "relaxed_in": "r²SCAN", "starting_structure": "a calculated one from the Alexandria database"}, "ground_state": {"method": "r²SCAN", "program": "dft", "energy_above_hull_meV_per_atom": 61, "magnetic_order": "none"}, "run_times": {"this_property": ["r²SCAN single point with electric field gradients (20 atoms, 128 k-points): 11 s on 16 vCPUs (AMD EPYC)."]}}